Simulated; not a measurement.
{"formula": "CdCl2", "space_group": "R-3m", "property": "the electronic and static permittivities, Born charges and optical vibrations at Γ", "method": {"name": "the dielectric response, starting from the crystal as relaxed in r²SCANh", "program": "our DFT code", "run_in": "r²SCANh", "as_run": ["Our DFT code calculated the response to a field and the vibrations at Γ by perturbation theory in r²SCANh, for the relaxed crystal."], "by_quantity": ["birefringence: r²SCANh, of the electrons alone, at long wavelengths; in size", "refractive index: r²SCANh, of the electrons alone, at long wavelengths"], "in_general": "Perturbation theory gives the electronic permittivity and, except in most magnets, the Born charges. Where it can't take the ground state's functional, another stands in. Harmonic vibrations give the ions' part. Against measurements, r²SCAN's electronic permittivity was typically 5% off (HSE06's 2%), at worst 31% high or 66% low, and the top frequency 3%. Across 120 crystals, r²SCAN's static permittivity was typically 4% off below 20, and 21% above. Our DFT code gives the electrons' response and force constants. A repeat uses VASP. Our own scripts take slopes where runs give only forces or Berry phases, impose symmetry and sum rules, find the modes, and apply Gonze and Lee's formulas."}, "notes": ["Our DFT code calculated the response to a field and the vibrations at Γ by perturbation theory in r²SCANh, for the relaxed crystal."], "values": {"electronic_permittivity": 3.03, "static_permittivity": 6.1, "refractive_index": 1.74, "birefringence": 0.173, "lowest_optical_vibration_at_Γ_in_cm⁻¹": 131, "highest_vibration_at_Γ_without_the_longitudinal_shift_in_cm⁻¹": 224, "highest_vibration_at_Γ_with_the_longitudinal_shift_in_cm⁻¹": 236}, "structure": {"cell": {"a": 3.86, "c": 18.366}, "sites": [["Cd", "3a", 0, 0, 0], ["Cl", "6c", 0, 0, 0.2558]], "relaxed_in": "r²SCANh", "starting_structure": "a measured one from the Crystallography Open Database"}, "notes_on_the_results": {"notes": ["Electronic permittivity ε∞, with the ions held: 3.22 in the plane of a and b and 2.63 along c, with a mean of 3.03. Well below the gap and above the vibrations, the mean gives a refractive index of 1.740, and the birefringence is 0.173, with the lower index for a field along c.", "Born charges in e, as means over directions: Cd +2.26 (principal values +1.51, +2.63 and +2.63), Cl −1.13 (principal values −1.32, −1.32 and −0.75).", "Static permittivity, with the ions free and the cell held: 7.44 in the plane of a and b and 3.38 along c, with a mean of 6.09. Of the 3.06 that the ions add to the mean, 2.81 comes from the vibration at 153 cm⁻¹ (kinetic energy 61% Cl and 39% Cd) and 0.25 from that at 208 cm⁻¹ (61% Cl and 39% Cd). The polar vibrations' mean frequency, weighted by what each adds and taken over inverse squares, is 156 cm⁻¹.", "Optical vibrations at Γ, without the longitudinal shift, in cm⁻¹: 131 (×2), 153* (×2), 208*, 224. Those marked * are infrared-active. The lowest one's kinetic energy is 100% Cl, and the highest one's 100% Cl. With the field that a long polar wave brings, the highest frequency in any direction is 236 cm⁻¹, and that vibration's kinetic energy is 61% Cl and 39% Cd."]}, "run_times": {"this_calculation": ["Our DFT code, r²SCANh DFPT Γ-point phonons with their ground state (3 atoms, 108 k-points): 38 s on 16 vCPUs (AMD EPYC).", "Our DFT code, r²SCANh single point (3 atoms, 32 k-points): 3 s on 16 vCPUs (AMD EPYC).", "Our DFT code, r²SCANh DFPT permittivity and Born charges with their ground state, 2 runs (3 atoms): 41 s (108 k-points) and 51 s (32 k-points) on 16 vCPUs (AMD EPYC).", "Together these used 35 vCPU-minutes."]}}